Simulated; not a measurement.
{"material": "amorphous SiO₂/largely crystalline HfO₂ with an oxide layer of 75% Ti and 25% Tb", "family": "dipole layers between amorphous silica and largely crystalline hafnia", "design": {"dopant": "Tb", "codopant": "Ti", "share": 75}, "added_cations_1e14_per_cm2": {"Tb": 1.81, "Ti": 5.44}, "method": "Learned potentials made this structure. NEP89 quenched the two films, and PET-MAD relaxed them, and then, with every mass set to 25 u, melted the middle of the stack at 5000 K, held it at 3200 K for 4.5 ps, cooled it to 1400 K in 9 ps and then to 100 K, and relaxed it. r²SCAN in our DFT code at 500 eV (PAW, Γ point, dipole correction) then relaxed it for up to 12 steps, towards 0.12 eV/Å. Atoms tagged 0 stayed where the potentials put them, and those tagged 2 moved as one body. The undoped stacks' and crystalline oxides' values were calculated beforehand in our DFT code, with the same PAW files. A threshold shift is the vacuum step of a blank, which is the same stack with a layer of HfO₂, less this stack's. The learned potential is poor for open 4f shells, so it melted Y in place of Tb, and only the DFT relaxation tells the two apart. There Tb is trivalent, with its 4f electrons held in the core, so their levels are left out of the gap.", "check_against_measurements": "This method missed its check: for six elements, differences between mean shifts were 0.32 V off, where 0.25 was allowed and predicting no change gives 0.44. That supports a large change's direction, and not its size. The other quantities are unchecked. No measured shift was compared for Tb. Measured with Ti alone, in other stacks: about +0.25 V for 1 nm of its oxide (Maeng et al., Applied Physics Letters 96, 082905, 2010).", "limits": "There is no silicon channel, gate metal or fixed charge, and the layer was put at the interface by hand. The potentials have no explicit long-range electrostatics. PET-MAD's energies favour large dipoles more than r²SCAN's do, so it probably exaggerates differences between layers. The slab's free faces can set its gap. The melt's height is fixed by an assumed volume for each oxide, which the added thickness mostly repeats.", "note": "This is one small glass. Its step scatters from glass to glass by 0.6 to 1.2 V, depending on the layer, so only the mean of many is a prediction. A state's shares are as our DFT code divides it among the atoms, and another division would give other shares.", "caution": "Some of these results are doubtful; see the notes after them.", "zero_of_the_shifts": "The blank only adds HfO₂ to HfO₂, which should shift nothing, yet its vacuum step lies 0.26 ± 0.05 V from that of the stack with no layer, for an unknown cause. So the zero of these shifts is unsure by about that much, and those from the blank were mostly more negative than the measured ones. This layer's mean shift is negative from the blank and positive from the stack with no layer, so the calculation doesn't show which way it moves a threshold.", "threshold_shift_of_all_cells_V": {"mean": -0.127, "standard_error": 0.06, "cells": 128, "mean_from_the_stack_with_no_layer": 0.138}, "r2SCAN": {"vacuum_step_hafnia_less_silica_eV": -1.544, "slab_gap_eV": 3.133, "highest_filled_state_shares": {"O": 0.95, "Si": 0.04, "Hf": 0.0, "Ti": 0.0, "Tb": 0.01}, "lowest_empty_state_shares": {"O": 0.24, "Si": 0.0, "Hf": 0.07, "Ti": 0.69, "Tb": 0.0}, "threshold_shift_V": -0.841, "largest_force_left_eV_per_angstrom": 0.181, "dopants": {"Tb": {"effective_coordination_number": 5.37, "oxygen_bond_angstrom": 2.344, "share_of_its_oxygens_on_Si": 0.33, "share_of_its_oxygens_on_Hf": 0.33}, "Ti": {"effective_coordination_number": 4.2, "oxygen_bond_angstrom": 1.849, "share_of_its_oxygens_on_Si": 0.36, "share_of_its_oxygens_on_Hf": 0.48}}, "Si_O_Si_bridges": 42, "oxygens_on_one_Si": 12, "O_O_bonds": 0}, "structure_from_the_learned_potentials": {"cell_angstrom": [10.5, 10.5, 29.0], "elements": "O Si Si Si O O O Si O O O Si Si O Si O Si Si Si O Si O O Si O O O Si Si O O O O O Si O O Si O O Si O O O O Si O O Si O O O O Si O Si O O O Si Si O O Si O O O O O O O O Hf O O Hf O O O O Hf O O Hf Hf O Hf O O O Hf O Hf O O O O O Hf O Hf O O O Hf O O Hf O O Hf Hf O O Hf O O O O Hf Hf O O O O Hf O Hf O O Hf O O O Hf O O O Hf O Hf O O Hf O Ti O O O O O O Ti Ti Tb O O O O Ti O Ti O O Tb O Ti", "tags": "11100011111001000110111001011001110001011000001100101011000001110010000121212211121221122211111221212111221211112122221122111122221211222222112111111111111111111111111", "positions_angstrom": [[5.489, 3.113, 11.776], [7.115, 2.899, 11.89], [6.714, 6.965, 9.037], [1.159, 3.825, 5.972], [6.919, 7.622, 5.988], [6.469, 1.469, 6.209], [9.921, 4.635, 10.06], [8.61, 5.426, 10.707], [1.091, 9.649, 12.792], [5.61, 0.142, 9.959], [4.26, 9.021, 11.386], [8.874, 3.632, 6.298], [10.361, 4.846, 8.473], [3.069, 3.178, 12.69], [3.841, 4.795, 5.776], [1.033, 4.197, 7.559], [7.846, 0.888, 6.887], [7.182, 0.411, 9.945], [3.996, 10.272, 10.205], [4.77, 3.497, 5.377], [6.407, 1.411, 14.361], [10.451, 0.415, 10.667], [4.905, 1.442, 13.685], [8.081, 8.376, 6.872], [1.217, 0.791, 8.209], [6.419, 3.61, 18.263], [1.856, 8.238, 7.39], [4.243, 2.14, 12.33], [0.856, 10.268, 9.48], [8.982, 2.022, 6.591], [10.392, 9.069, 8.841], [7.354, 2.348, 13.408], [7.883, 4.33, 11.68], [9.622, 2.785, 15.234], [2.26, 1.358, 7.106], [3.602, 4.779, 7.375], [3.718, 9.927, 8.599], [10.378, 0.079, 12.273], [2.317, 4.683, 5.184], [0.337, 4.393, 13.262], [2.32, 2.93, 16.541], [7.567, 8.204, 8.431], [1.594, 2.268, 5.957], [10.159, 4.002, 5.346], [4.715, 6.122, 5.454], [6.066, 3.047, 6.26], [4.601, 6.776, 12.559], [7.556, 1.724, 10.86], [0.318, 7.854, 7.865], [0.245, 6.421, 8.639], [2.17, 9.69, 10.36], [8.157, 9.908, 6.33], [1.897, 6.918, 12.286], [4.162, 3.597, 8.317], [9.159, 9.506, 12.605], [5.418, 7.886, 11.761], [7.372, 3.883, 5.736], [3.384, 2.216, 7.918], [7.768, 0.681, 8.472], [3.17, 9.232, 7.223], [5.41, 7.195, 6.464], [3.871, 4.145, 9.809], [7.606, 5.709, 9.469], [8.252, 8.543, 11.673], [5.585, 6.609, 7.979], [2.811, 0.039, 6.33], [3.7, 1.066, 11.227], [9.612, 7.793, 6.744], [8.996, 4.578, 7.62], [4.389, 8.449, 6.532], [5.712, 3.369, 7.832], [5.902, 7.391, 10.339], [4.251, 10.475, 23.388], [6.808, 8.383, 12.513], [5.724, 10.476, 22.003], [5.492, 8.932, 17.744], [2.959, 8.733, 23.76], [8.244, 6.975, 21.808], [1.782, 3.862, 15.325], [2.048, 10.32, 18.08], [3.091, 0.082, 19.73], [8.247, 3.476, 21.81], [3.818, 2.985, 17.205], [4.251, 3.476, 23.39], [6.836, 5.229, 22.294], [9.591, 8.709, 20.064], [0.532, 5.416, 18.333], [5.719, 6.977, 22.001], [0.152, 1.726, 23.811], [0.152, 8.727, 23.813], [5.442, 1.748, 17.75], [6.95, 5.258, 20.223], [8.112, 3.59, 19.615], [4.008, 8.401, 16.354], [1.771, 5.12, 20.109], [2.998, 10.477, 21.802], [5.399, 8.725, 23.816], [4.891, 6.922, 18.268], [9.503, 3.476, 23.391], [7.243, 8.486, 16.625], [1.585, 5.23, 22.289], [1.841, 8.775, 20.148], [7.771, 4.887, 15.822], [1.579, 3.606, 17.928], [1.589, 1.728, 22.287], [0.467, 6.979, 21.998], [4.259, 5.021, 19.665], [6.839, 1.726, 22.296], [6.587, 2.095, 15.88], [6.876, 10.387, 14.498], [8.203, 10.32, 19.615], [8.47, 7.076, 19.741], [5.723, 3.477, 22.004], [7.04, 8.595, 20.004], [1.588, 8.728, 22.286], [0.472, 10.478, 21.997], [0.15, 5.228, 23.813], [5.397, 5.227, 23.816], [9.529, 5.186, 19.685], [2.919, 3.397, 19.608], [9.501, 6.977, 23.39], [8.249, 10.47, 21.81], [1.841, 6.95, 18.269], [4.435, 0.17, 17.041], [7.543, 1.745, 20.155], [8.572, 6.613, 16.453], [2.996, 3.478, 21.806], [9.506, 10.474, 23.39], [8.21, 5.229, 23.764], [8.212, 1.728, 23.765], [0.461, 8.987, 18.403], [2.956, 5.232, 23.76], [4.299, 8.969, 19.449], [3.166, 8.907, 14.008], [6.837, 8.727, 22.294], [2.992, 6.986, 21.804], [0.471, 3.479, 21.998], [2.96, 1.729, 23.759], [4.248, 6.978, 23.389], [5.4, 1.726, 23.816], [3.265, 7.066, 19.617], [10.386, 5.603, 16.372], [8.21, 8.726, 23.766], [2.552, 9.966, 16.1], [8.799, 7.582, 14.706], [5.83, 5.364, 18.702], [6.608, 0.129, 18.301], [5.978, 7.335, 14.753], [7.898, 9.553, 10.48], [9.636, 10.469, 18.295], [9.016, 3.227, 17.889], [4.348, 1.752, 19.492], [0.555, 2.888, 14.121], [4.158, 7.457, 14.731], [3.361, 5.045, 11.687], [8.779, 6.987, 11.363], [0.98, 8.863, 16.348], [3.135, 6.062, 14.821], [1.854, 1.758, 20.2], [2.423, 8.619, 12.272], [10.484, 1.45, 13.073], [8.232, 3.243, 16.24], [2.014, 1.458, 15.879], [7.364, 6.337, 18.103], [1.025, 5.989, 14.541], [9.738, 7.252, 18.073], [7.27, 8.586, 14.761]]}, "structure_after_r2SCAN": {"cell_angstrom": [10.5, 10.5, 29.0], "elements": "O Si Si Si O O O Si O O O Si Si O Si O Si Si Si O Si O O Si O O O Si Si O O O O O Si O O Si O O Si O O O O Si O O Si O O O O Si O Si O O O Si Si O O Si O O O O O O O O Hf O O Hf O O O O Hf O O Hf Hf O Hf O O O Hf O Hf O O O O O Hf O Hf O O O Hf O O Hf O O Hf Hf O O Hf O O O O Hf Hf O O O O Hf O Hf O O Hf O O O Hf O O O Hf O Hf O O Hf O Ti O O O O O O Ti Ti Tb O O O O Ti O Ti O O Tb O Ti", "tags": "11100011111001000110111001011001110001011000001100101011000001110010000121212211121221122211111221212111221211112122221122111122221211222222112111111111111111111111111", "positions_angstrom": [[5.544, 2.994, 11.731], [7.15, 2.806, 11.909], [6.725, 6.95, 9.02], [1.159, 3.825, 5.972], [6.919, 7.622, 5.988], [6.469, 1.469, 6.209], [9.922, 4.613, 10.053], [8.607, 5.368, 10.731], [1.181, 9.869, 12.827], [5.684, 0.16, 9.946], [4.286, 9.101, 11.352], [8.874, 3.632, 6.298], [10.361, 4.846, 8.473], [3.011, 3.077, 12.585], [3.841, 4.795, 5.776], [1.033, 4.197, 7.559], [7.846, 0.888, 6.887], [7.259, 0.39, 9.952], [4.096, 10.306, 10.143], [4.77, 3.497, 5.377], [6.269, 1.109, 14.208], [10.413, 0.409, 10.6], [4.814, 1.254, 13.488], [8.081, 8.376, 6.872], [1.217, 0.791, 8.209], [6.27, 3.086, 18.028], [1.856, 8.238, 7.39], [4.221, 2.112, 12.186], [0.836, 10.267, 9.447], [8.982, 2.022, 6.591], [10.392, 9.069, 8.841], [7.32, 2.133, 13.421], [7.934, 4.243, 11.73], [9.736, 2.835, 14.83], [2.26, 1.358, 7.106], [3.602, 4.779, 7.375], [3.718, 9.927, 8.599], [10.395, 0.141, 12.21], [2.317, 4.683, 5.184], [0.72, 4.628, 12.893], [2.269, 2.38, 16.294], [7.567, 8.204, 8.431], [1.594, 2.268, 5.957], [10.159, 4.002, 5.346], [4.715, 6.122, 5.454], [6.066, 3.047, 6.26], [4.43, 6.78, 12.332], [7.668, 1.668, 10.881], [0.318, 7.854, 7.865], [0.245, 6.421, 8.639], [2.107, 9.636, 10.311], [8.157, 9.908, 6.33], [1.611, 7.164, 12.033], [4.162, 3.597, 8.317], [9.25, 9.455, 12.563], [5.371, 7.88, 11.656], [7.372, 3.883, 5.736], [3.384, 2.216, 7.918], [7.768, 0.681, 8.472], [3.17, 9.232, 7.223], [5.41, 7.195, 6.464], [3.776, 4.111, 9.819], [7.572, 5.683, 9.524], [8.295, 8.494, 11.651], [5.585, 6.609, 7.979], [2.811, 0.039, 6.33], [3.652, 1.104, 11.034], [9.612, 7.793, 6.744], [8.996, 4.578, 7.62], [4.389, 8.449, 6.532], [5.712, 3.369, 7.832], [5.865, 7.471, 10.237], [4.097, 9.914, 22.999], [6.807, 8.267, 12.411], [5.57, 9.915, 21.614], [5.378, 8.355, 17.596], [2.805, 8.171, 23.371], [8.09, 6.413, 21.419], [1.965, 3.37, 15.076], [1.827, 9.677, 17.763], [2.986, -0.465, 19.324], [8.093, 2.914, 21.42], [3.692, 2.462, 17.135], [4.098, 2.914, 23.001], [6.682, 4.667, 21.905], [9.456, 8.137, 19.709], [0.344, 4.833, 17.856], [5.565, 6.415, 21.611], [-0.002, 1.164, 23.422], [-0.002, 8.165, 23.424], [5.396, 1.213, 17.622], [6.861, 4.743, 19.858], [8.019, 3.085, 19.199], [3.983, 7.914, 16.095], [1.642, 4.6, 19.699], [2.844, 9.915, 21.413], [5.245, 8.163, 23.427], [4.693, 6.348, 17.96], [9.35, 2.914, 23.002], [7.142, 8.002, 16.399], [1.431, 4.668, 21.9], [1.666, 8.168, 19.775], [7.557, 4.455, 15.379], [1.387, 3.037, 17.581], [1.435, 1.166, 21.898], [0.314, 6.417, 21.609], [4.135, 4.468, 19.402], [6.685, 1.164, 21.907], [6.454, 1.687, 15.738], [6.69, 10.065, 14.312], [8.121, 9.759, 19.231], [8.317, 6.496, 19.36], [5.57, 2.915, 21.614], [6.882, 8.033, 19.553], [1.434, 8.167, 21.897], [0.319, 9.916, 21.608], [-0.004, 4.666, 23.424], [5.243, 4.666, 23.427], [9.432, 4.661, 19.325], [2.788, 2.844, 19.242], [9.347, 6.415, 23.001], [8.096, 9.908, 21.421], [1.664, 6.369, 17.849], [4.22, -0.366, 17.084], [7.492, 1.212, 19.693], [8.368, 6.123, 16.073], [2.842, 2.917, 21.417], [9.352, 9.912, 23.0], [8.056, 4.667, 23.375], [8.058, 1.167, 23.376], [0.309, 8.362, 18.077], [2.802, 4.67, 23.37], [4.137, 8.36, 19.227], [3.156, 8.708, 13.873], [6.683, 8.165, 21.904], [2.838, 6.424, 21.415], [0.317, 2.917, 21.609], [2.806, 1.167, 23.37], [4.094, 6.416, 23.0], [5.246, 1.164, 23.427], [3.043, 6.448, 19.265], [10.265, 5.294, 15.871], [8.056, 8.164, 23.377], [2.517, 9.469, 15.833], [8.739, 7.277, 14.434], [5.659, 4.824, 18.399], [6.529, -0.432, 17.97], [5.925, 6.962, 14.454], [7.94, 9.516, 10.475], [9.517, 9.873, 17.883], [8.902, 2.942, 17.411], [4.279, 1.211, 19.335], [0.724, 3.061, 13.728], [4.067, 7.119, 14.396], [2.866, 5.05, 11.74], [8.825, 6.934, 11.363], [0.937, 8.236, 15.849], [2.843, 5.88, 14.226], [1.719, 1.192, 19.792], [2.36, 8.741, 12.088], [10.463, 1.611, 12.805], [8.21, 2.856, 15.697], [2.04, 0.902, 15.7], [7.189, 5.782, 17.729], [0.689, 6.576, 14.282], [9.556, 6.69, 17.699], [7.158, 8.268, 14.58]]}, "notes_on_the_results": {"known_limit": "Where our DFT code holds a lanthanide's 4f shell in the core, it uses pslibrary's PAW files with an added f projector. That projector was set by agreement with VASP, so a repeat in VASP isn't wholly independent. "}, "run_times": ["melt and quench of 2 cells with the learned potential PET-MAD, 64 runs (167 atoms): 2,082 to 5,155 s each on 4 vCPUs (AMD EPYC, Intel Xeon).", "r²SCAN relaxation in our DFT code, 128 runs (167 atoms): 120 to 1,335 s each on 16 vCPUs (AMD EPYC, Intel Xeon).", "HSE06 single point in our DFT code, 4 runs (167 atoms): 457 to 1,070 s each on 16 vCPUs (AMD EPYC, Intel Xeon)."]}